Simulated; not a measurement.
{"formula": "Cs2Rb2ZnBi2", "space_group": "R-3m", "property": "refractive index and optical absorption", "method": {"name": "r²SCAN+rVV10 by independent particles, moved to HSE06's gap, without excitons, local fields, phonons or spin–orbit coupling", "program": "dft", "known_error": "In our test on PbTe, whose gap spin–orbit coupling nearly closes, this method falsely made it a solar cell of 28% efficiency."}, "notes": ["If p, d or f levels of Bi form a band edge, spin–orbit coupling mixes them, which can brighten a weak or forbidden transition, though not one that parity forbids, and can shrink the spread between polarisations.", "The onsets share the error of HSE06's gap. In our tests on 56 compounds of Tl, Pb or Bi, HSE06 without spin–orbit coupling missed the measured gap by 0.5 eV on average, and was usually too wide.", "The remaining notes are on the crystal's structure and ground state.", "The ground state's two gaps alone don't show whether spin–orbit coupling has inverted the bands.", "Without spin–orbit coupling, the gap in r²SCAN+rVV10 of a compound of Pb, Bi or Po can be far wider than the real one, as it is in PbTe and Bi₂Te₃.", "With spin–orbit coupling a gap in r²SCAN+rVV10 is usually too narrow, unless the bands are inverted, so it needn't be nearer the real one than the gap without."], "caution": "Some of these results are doubtful; see the notes after them.", "structure": {"cell": {"a": 6.329, "c": 31.118}, "sites": [["Cs", "6c", 0, 0, 0.2062], ["Rb", "6c", 0, 0, 0.3724], ["Zn", "3a", 0, 0, 0], ["Bi", "6c", 0, 0, 0.0817]], "relaxed_in": "r²SCAN+rVV10", "starting_structure": "a calculated one from the Open Quantum Materials Database"}, "values": {"refractive_index_at_long_wavelengths": 2.46, "electronic_permittivity": 6.05, "refractive_index_at_589_nm": 3.38, "refractive_index_at_589_nm_by_polarisation": {"across c": 2.71, "along c": 4.43}, "birefringence_at_long_wavelengths": 0.567, "birefringence_at_589_nm": 1.723, "abbe_number": null, "onset_of_direct_absorption_at_1_per_μm_eV": 1.72, "onset_above_band_gap_eV": 0.78, "onset_of_direct_absorption_at_10_per_μm_eV": 2.16, "direct_absorption_at_589_nm_per_μm": 7.1, "efficiency_of_an_ideal_solar_cell_0.5_μm_thick_by_direct_absorption_percent": 14.4}, "ground_state": {"method": "r²SCAN+rVV10", "program": "dft", "energy_above_hull_meV_per_atom": 16, "magnetic_order": "none"}, "notes_on_the_results": {"notes": ["Spin–orbit coupling takes much of HSE06's least direct gap, so this spectrum, which lacks it, may be far from the real one.", "Every transition is moved up by 0.23 eV, which makes the least direct gap 1.09 eV, as in HSE06. The band gap in HSE06 is 0.95 eV, and without phonons nothing is absorbed between the two.", "The transition across r²SCAN+rVV10's least direct gap, at Γ, is forbidden or nearly so: its Kane energy 2|p|²/m is under 0.01 eV. The first transition at that point whose mean Kane energy is 1 eV or more lies 0.63 eV higher.", "Direct absorption that is under 1 per μm, but can still matter in a thick piece, begins at the least direct gap of 1.09 eV.", "Some polarisation reaches 1 per μm at 1.71 eV, and at 1.88 eV all of them do, a spread of 0.17 eV. By axis, it is first reached at 1.71 eV across c and 1.88 eV along c.", "Up to 8 eV, the mean ε₂, smoothed by 0.1 eV, has peaks of 10 at 2.8 eV, 10 at 3.7 eV and 3.4 at 6.0 eV.", "Light of 589 nm lies above the direct gap, so the index there is the real part of a complex one, which we haven't tested and which can change fast with the wavelength. The mean index doesn't rise from 656 nm to 486, where it is 3.09 and 2.96, so it has no Abbe number.", "Sunlight (AM1.5G) offers 51.2 mA/cm² above the band gap of 0.95 eV, of which a film 500 nm thick on a mirror, with no reflection at its front, absorbs 24.6 by direct transitions. With only the radiative loss of a perfect absorber with that gap, a film's efficiency would be 14.4%.", "Spin–orbit coupling, which is left out, narrows the least direct gap by 0.50 eV, and may move the onsets by as much. The absorption at 589 nm could then be much stronger. A solar cell's efficiency could be far from this one.", "Spin–orbit coupling may invert these bands, which would make this spectrum's edge false."]}, "run_times": {"this_property": ["HSE06 single point with band energies (7 atoms, 49 k-points, bands at 3 k-points): 18 s on 16 vCPUs (AMD EPYC).", "r²SCAN+rVV10 single point with independent-particle optics (7 atoms, 108 k-points, 98 bands, k·p interpolation between the k-points): 47 s on 4 vCPUs (AMD EPYC).", "r²SCAN+rVV10 single point with independent-particle optics (7 atoms, 108 k-points, 1 k-point for the optics, 15 empty bands): 28 s on 4 vCPUs (AMD EPYC).", "Together these used 9.8 vCPU-minutes."]}}